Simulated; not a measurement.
{"formula": "AgScP2Se6", "space_group": "P-31c", "property": "point defect", "of": {"defect": "O on Se's site"}, "method": {"name": "HSE06 supercell at one k-point, with the atoms held where r²SCAN+rVV10 left them after a search in PBEsol, and corrected for its size", "program": "VASP 6.6.1, with our DFT code for the band gap and the permittivities, and pydefect 0.10.1 for the correction", "known_error": "This sort of defect wasn't checked systematically, but donors' levels deeper than 0.1 eV were 0.3 eV from measured ones on average, and anion vacancies' 0.5 eV."}, "notes": ["Charges from +2 to −2 were calculated, in a supercell of 60 atoms whose images lie 11.2 Å apart. There, at one mean-value k-point, away from Γ, VASP relaxed 16 defect structures with PBEsol, and then, with r²SCAN+rVV10, the best at each charge that the defect held. A relaxation stops, often at its first step in the second functional, once it is predicted to gain under 4 meV more in the first or 8 meV in the second, and that gain is counted. One that runs out of steps may have up to 50 meV left. The size correction (after Kumagai and Oba) uses a static permittivity of 6.2 to 14.7 by axis.", "An electron that might trap itself beside it wasn't sought. Only the nearest neighbours are listed, so longer bonds may be left out.", "The remaining notes are on the crystal's structure and ground state.", "r²SCAN+rVV10 puts Cu's and Ag's filled d levels too high, so such a compound's gap is typically 0.6 to 1.1 eV too narrow, and can close."], "caution": "Some of these results are doubtful; see the notes after them.", "values": {"host_band_gap_eV": 2.39, "stable_charges": null, "transition_levels": [{"charges": "0/-2", "above_valence_band_eV": null, "below_conduction_band_eV": null}]}, "structure": {"cell": {"a": 6.465, "c": 13.42}, "sites": [["Ag", "2c", "1/3", "2/3", 0.25], ["Sc", "2a", 0, 0, 0.25], ["P", "4f", "1/3", "2/3", 0.6668], ["Se", "12i", 0.0212, 0.3308, 0.6194]], "relaxed_in": "r²SCAN+rVV10", "starting_structure": "a calculated one from the Materials Project"}, "ground_state": {"method": "r²SCAN+rVV10", "program": "our DFT code", "energy_above_hull_meV_per_atom": 0, "magnetic_order": "none"}, "notes_on_the_results": {"notes": ["VASP then ran HSE06 on two of the defect's structures and on the perfect cell, with the atoms held. Those are the states that were stable in r²SCAN or might become so, and the hybrid hasn't tested any other charge. The valence-band top is the perfect cell's highest level, moved by r²SCAN's step from its k-point to the true top, and the gap of 2.4 eV is HSE06's by our DFT code.", "As the Fermi level rises through the gap, the defect's charge seems to go from 0 to −2. (0/−2) isn't settled: at a charge of −1, no state was found that holds its hole, but with a calculated band mass of 1.1 free-electron masses that would be bound too tightly for a hydrogen-like model. Whatever that state's energy, the charges 0 and −2 cross 2.33 eV above the valence-band top and 0.06 eV below the conduction-band bottom. The charge of 0 may not be stable at all, since the state at a charge of −1 may lie lower. No positive state was found to be stable in the gap.", "Counting from the valence-band top, the study from r²SCAN+rVV10's energies, in the same gap, has no level in the gap.", "At a charge of 0, it has 1 P at 1.55 Å, where Se had 1 P at 2.19 Å, and lies 0.8 Å off the site. At a charge of −2, it has 1 P at 1.54 Å, where Se had 1 P at 2.19 Å, and lies 0.8 Å off the site."]}, "run_times": {"this_property": ["Our DFT code, r²SCAN single point, 2 runs (20 atoms): 22 s (32 k-points) and 36 s (108 k-points) on 4 vCPUs (AMD EPYC).", "Our DFT code, r²SCAN single point with band energies, 3 runs (20 atoms, 32 k-points): from 12 s (bands at 40 k-points) to 18 s (bands at 45 k-points) on 16 vCPUs (AMD EPYC), summing to 43 s.", "Our DFT code, r²SCAN single point with band energies (20 atoms, 48 k-points, bands at 4 k-points): 37 s on 4 vCPUs (AMD EPYC).", "Our DFT code, HSE06 single point with band energies (20 atoms, 32 k-points, bands at 3 k-points): 3.2 min on 16 vCPUs (AMD EPYC).", "Our DFT code, r²SCAN DFPT Γ-point phonons, permittivity and Born charges with their ground state (20 atoms, 48 k-points, further k-points of its own for the field's response): 2.1 min on 16 vCPUs (AMD EPYC).", "pydefect, finite-size charge corrections, 15 runs: 2 to 3 s each on 4 vCPUs, summing to 35 s.", "Its runs, timed or not, include those on the perfect crystal, and the semilocal search for the defect's structures."]}}